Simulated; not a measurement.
{"formula": "Nb8In", "space_group": "I4/mmm", "property": "optical response and colour of a metal", "method": {"name": "r²SCAN", "program": "dft", "known_error": "In our tests on 21 metals, its reflectance near 633 nm missed the measured one by 4 percentage points in the median, but by 19 to 28 in copper, TiN and AuAl₂, and in an earlier test by 38 in VN."}, "notes": ["The spectrum is that of independent particles, without local fields or spin–orbit coupling. The free electrons' damping isn't calculated, but taken as 0.1 eV. The transitions between bands are smeared by 0.1 eV, and their lifetimes, which would smooth peaks and dips, are left out.", "A reflectance is a flat surface's at normal incidence, and the colour is that of its mirror reflection in daylight. They and ε are means over polarisations. The film is free-standing and has that mean ε, and the sunlight is AM1.5G. The sphere is far smaller than the wavelength, and a value for a range is a mean over photon energy.", "The lowest plasmon is taken as the first energy at which ε₁ rises through zero with an ε₂ under 2, or under 5 if that zero is sharp. The strongest peak of energy loss can lie far higher. Over 8 eV ε₁ often grazes zero, so the plasmon can be many eV wide, and another zero could have counted. Its energy hasn't been tested against measurement."], "structure": {"cell": {"a": 9.907, "c": 3.383}, "sites": [["Nb", "8h", 0.329, 0.329, 0], ["Nb", "8i", 0.3344, 0, 0], ["In", "2a", 0, 0, 0]], "relaxed_in": "r²SCAN", "starting_structure": "a calculated one from the Alexandria database"}, "values": {"unscreened_plasma_energy_of_free_electrons_eV": 4.47, "least_unscreened_plasma_energy_over_polarisations_eV": 3.47, "polarisation_of_plasmon_and_onset": "along c", "lowest_plasmon_eV": 11.2, "interband_onset_eV": null, "reflectance_percent": {"450 nm": 53, "550 nm": 60, "633 nm": 64, "650 nm": 65}, "permittivity_at_633_nm": {"ε1": -8.5, "ε2": 26}, "interband_ε2": {"0.5 eV": 109, "0.75 eV": 73, "1 eV": 59, "1.25 eV": 46, "1.5 eV": 38, "2 eV": 25, "3 eV": 17, "5 eV": 16}, "plasmonic_quality_−ε1/ε2_at_633_nm": 0.33, "colour_CIELAB": {"L*": 82, "a*": 1, "b*": 7, "C*": 7}, "sunlight_absorbed_by_an_opaque_piece_percent": 34, "daylight_through_a_10_nm_film_percent": 20, "width_of_hyperbolic_range_eV": 0.0, "absorption_of_a_small_sphere_in_water_um2_per_um3": {"400 to 700 nm": 13, "700 to 1350 nm": 3.4}, "mean_interband_ε2_from_800_to_2500_nm": 61}, "ground_state": {"method": "r²SCAN", "program": "dft", "energy_above_hull_meV_per_atom": 27, "magnetic_order": "none"}, "notes_on_the_results": {"notes": ["The free electrons' plasma energy is 4.47 eV (3.5 across c and 6.0 along c). The plasmon is given for light polarised along c, where the crystal conducts best. That polarisation's ε₁ first rises through zero at 3.72 eV, but with an ε₂ of 13 that is too damped to count as a plasmon. The lowest zero that is sharp, or has little loss, is the plasmon at 11.20 eV.", "Up to 8 eV, the mean ε₂ of the transitions between bands has a local peak of 20 at 4.6 eV. For light polarised along c, the ε₂ of the transitions between bands is already over 1 at 0.3 eV, the lowest energy that is looked at, so no onset is given. A clear window, in which it stays under 1 just above the plasmon, is looked for only where the plasmon lies under 5 eV.", "At 633 nm, depending on the polarisation, it reflects 67% across c and 60% along c, a contrast of 7 points.", "The absorption of a small sphere of it in water has no strong, clear peak between 0.5 and 5 eV, but rises to 31 μm² per μm³ by 5 eV. The sphere's plasmon needs ε₁ near −3.5 and a small ε₂.", "From 2.83 eV to 3.59 eV, ε₁ is negative for one polarisation and positive for another, and that is the widest of several such stretches. But to count as hyperbolic it has to be larger in size than ε₂ in both, and no such range is 0.05 eV wide. Within that stretch it comes nearest at 3.36 eV, where ε is 1.2 + 17i across c and −2.0 + 15i along c."]}, "run_times": {"this_property": ["r²SCAN single point with independent-particle optics (9 atoms, 375 k-points, 89 empty bands): 14 min on 4 vCPUs (AMD EPYC)."]}}